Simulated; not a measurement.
{"formula": "Na2SrZrCl8", "space_group": "P2/m", "property": "band gap", "method": {"name": "HSE06, without phonons or spin–orbit coupling, but for the values that name the coupling", "program": "dft", "known_error": "In our tests on 150 semiconductors to which it gave 1 to 4 eV, HSE06 missed the measured gap by 0.3 eV on average, and was up to about 1 eV too narrow in ionic ones."}, "structure": {"cell": {"a": 6.136, "b": 8.33, "c": 6.43, "beta": 91.02}, "sites": [["Na", "2i", 0, 0.2462, 0], ["Sr", "1g", 0.5, 0, 0.5], ["Zr", "1h", 0.5, 0.5, 0.5], ["Cl", "2m", 0.2294, 0, 0.155], ["Cl", "2n", 0.2617, 0.5, 0.1864], ["Cl", "4o", 0.2691, 0.2875, 0.6533]], "relaxed_in": "r²SCAN+rVV10", "starting_structure": "a calculated one from the Alexandria database"}, "values": {"band_gap_eV": 3.93, "gap_type": "direct", "valence_top_at": "Γ", "conduction_bottom_at": "Γ", "least_direct_gap_eV": 3.93, "band_gap_with_spin_orbit_eV": 3.93}, "ground_state": {"method": "r²SCAN+rVV10", "program": "dft", "energy_above_hull_meV_per_atom": 62, "band_gap_eV": 3.02, "magnetic_order": "none"}, "notes_on_the_results": {"notes": ["Spin–orbit coupling doesn't change the gap in r²SCAN on this structure, and so is taken not to change HSE06's."]}, "run_times": {"this_property": ["HSE06 single point with band energies (12 atoms, 3×3×3 k-mesh, bands at 9 k-points): 23 s on 16 vCPUs (Intel Xeon).", "r²SCAN single point, 2 runs (12 atoms): 8 s (36 k-points) and 25 s (108 k-points) on 4 vCPUs (Intel Xeon).", "r²SCAN single point with band energies (12 atoms, 36 k-points, bands at 73 k-points): 6 s on 16 vCPUs (AMD EPYC).", "r²SCAN single point with band energies (12 atoms, 36 k-points, bands at 20 k-points): 14 s on 4 vCPUs (Intel Xeon).", "r²SCAN+SOC single point with band energies (12 atoms, 36 k-points, with a search for the band edges over many further k-points): 35 s on 16 vCPUs (Intel Xeon).", "Together these used 20 vCPU-minutes.", "Of these, the runs added for a study of the band edges with spin–orbit coupling (methods run: r²SCAN, r²SCAN+SOC) used 14 vCPU-minutes.", "A calculation may also rest on runs that weren't added for it."]}}